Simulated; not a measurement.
{"formula": "MgRh6B5", "space_group": "C2/m", "property": "optical response and colour of a metal", "method": {"name": "r²SCAN", "program": "dft", "known_error": "In our tests on 21 metals, its reflectance near 633 nm missed the measured one by 4 percentage points in the median, but by 19 to 28 in copper, TiN and AuAl₂, and in an earlier test by 38 in VN."}, "notes": ["The spectrum is that of independent particles, without local fields or spin–orbit coupling. The free electrons' damping isn't calculated, but taken as 0.1 eV. The transitions between bands are smeared by 0.1 eV, and their lifetimes, which would smooth peaks and dips, are left out.", "A reflectance is a flat surface's at normal incidence, and the colour is that of its mirror reflection in daylight. They and ε are means over polarisations. The film is free-standing and has that mean ε, and the sunlight is AM1.5G. The sphere is far smaller than the wavelength, and a value for a range is a mean over photon energy.", "The lowest plasmon is taken as the first energy at which ε₁ rises through zero with an ε₂ under 2, or under 5 if that zero is sharp. The strongest peak of energy loss can lie far higher. Over 8 eV ε₁ often grazes zero, so the plasmon can be many eV wide, and another zero could have counted. Its energy hasn't been tested against measurement."], "values": {"unscreened_plasma_energy_of_free_electrons_eV": 3.14, "least_unscreened_plasma_energy_over_polarisations_eV": 2.49, "polarisation_of_plasmon_and_onset": "in the direction in which the crystal conducts best", "lowest_plasmon_eV": 13.09, "interband_onset_eV": null, "reflectance_percent": {"450 nm": 45, "550 nm": 47, "633 nm": 47, "650 nm": 47}, "permittivity_at_633_nm": {"ε1": 6.8, "ε2": 18}, "interband_ε2": {"0.5 eV": 23, "0.75 eV": 26, "1 eV": 25, "1.25 eV": 24, "1.5 eV": 23, "2 eV": 18, "3 eV": 13, "5 eV": 11}, "colour_CIELAB": {"L*": 74, "a*": -1, "b*": 2, "C*": 2}, "sunlight_absorbed_by_an_opaque_piece_percent": 50, "daylight_through_a_10_nm_film_percent": 25, "width_of_hyperbolic_range_eV": 0.0, "absorption_of_a_small_sphere_in_water_um2_per_um3": {"400 to 700 nm": 13, "700 to 1350 nm": 5.0}, "mean_interband_ε2_from_800_to_2500_nm": 25}, "structure": {"cell": {"a": 6.366, "b": 8.542, "c": 5.793, "beta": 115.29}, "sites": [["Mg", "2a", 0, 0, 0], ["Rh", "4i", 0.3266, 0, 0.7364], ["Rh", "8j", 0.1449, 0.2873, 0.7487], ["B", "2d", 0, 0.5, 0.5], ["B", "4g", 0, 0.3013, 0], ["B", "4h", 0, 0.1045, 0.5]], "relaxed_in": "r²SCAN", "starting_structure": "a calculated one from the Alexandria database"}, "ground_state": {"method": "r²SCAN", "program": "dft", "energy_above_hull_meV_per_atom": 73, "magnetic_order": "none"}, "notes_on_the_results": {"notes": ["The free electrons' plasma energy is 3.14 eV (3.7 at 40° from c, 3.1 along b and 2.5 at 15° from a). The plasmon is given for light polarised in the direction in which the crystal conducts best. That polarisation's ε₁ first rises through zero at 0.70 eV, but with an ε₂ of 27 that is too damped to count as a plasmon. The lowest zero that is sharp, or has little loss, is the plasmon at 13.09 eV.", "For light polarised in the direction in which the crystal conducts best, the ε₂ of the transitions between bands is already over 1 at 0.3 eV, the lowest energy that is looked at, so no onset is given. A clear window, in which it stays under 1 just above the plasmon, is looked for only where the plasmon lies under 5 eV.", "At 633 nm, depending on the polarisation, the reflectance runs from 43 to 51%, a contrast of 8 points.", "The absorption of a small sphere of it in water has no strong, clear peak between 0.5 and 5 eV, but rises to 43 μm² per μm³ by 5 eV. The sphere's plasmon needs ε₁ near −3.5 and a small ε₂.", "From 6.54 eV to 7.00 eV, ε₁ is negative for one polarisation and positive for another, and that is the widest of several such stretches. But to count as hyperbolic it has to be larger in size than ε₂ in both, and no such range is 0.05 eV wide. Within that stretch it comes nearest at 6.80 eV, where ε is −3.0 + 7.2i at 30° from c and 0.47 + 7.0i along b."]}, "run_times": {"this_property": ["r²SCAN single point with independent-particle optics (12 atoms, 448 k-points, 142 bands, k·p interpolation between the k-points): 32 s on 16 vCPUs (AMD EPYC)."]}}